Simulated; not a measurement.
{"material": "GaN with Mg on 8.33% of the cation sites and Si on 8.33% of the cation sites, as a (0001) film at +2% biaxial strain", "wanted": "its permittivity, stiffness and piezoelectric constants", "series": ["GaN with 4 Mg on cation sites and 4 X on cation sites, in a cell of 48 formula units, as a film at +2% strain: the element X changes", "GaN with 4 Mg on cation sites and 4 Si on cation sites, in a cell of 48 formula units, as a film: the strain changes", "GaN with 4 X on cation sites and 4 Si on cation sites, in a cell of 48 formula units, as a film at +2% strain: the element X changes", "GaN with n Mg on cation sites and n Si on cation sites, in a cell of 48 formula units, as a film at +2% strain: the number n changes"], "method": "Plane-wave PAW DFT in our DFT code, at 0 K, in a neutral periodic cell of 48 formula units, Ga40Mg4Si4N48, with a smooth cutoff centred at 570 eV (510 in HSE06). Structures were searched with the learned potential PET-MAD, and relaxed on the forces of r²SCAN+rVV10. The cations are in one fixed quasi-random arrangement. The film is a bulk cell with no surfaces, whose plane is held at this strain from the same composition's stress-free wurtzite phase (positive is tensile). Its height is free. Values in r²SCAN, PBEsol and LDA are each relaxed again in that functional, on its own lattice. Gaps are between the last filled and the first empty level on four k-points that include Γ, after a search for lower electronic states, and HSE06's are on the r²SCAN+rVV10 structures. Optical permittivities and Born charges are by perturbation theory, on k-points that our DFT code refines. The ions' harmonic response, the stiffness and the Berry phases are by finite differences on a shifted 2×2×2 k-mesh.", "definitions": "Permittivities are relative and at fixed strain, stiffnesses are at fixed field, and piezoelectric constants are the proper ones. All are those of one domain, with no part from moving walls, hopping defects or a change of phase. Axis 3 is c, from a cation to the anion that it bonds along c, and the tensors are averaged about it. d33f = e33/C33 and e31f = e31 − e33·C13/C33 are a clamped film's, kt² = e33²/(e33² + ε₀·ε33·C33), and the sound speed is the longitudinal one at open circuit. Stiffnesses are the slopes of the stress in the strained state, and C13 is that of σ3. The effective polar frequency is that at which one vibration with all the Born charges' strength would give the ions' part of the permittivity. The shifts are means along axis 3, for a field or a strain along it, and linearity is tested only there. Coordinations are Hoppe's effective ones.", "known_errors": ["Mean errors of r²SCAN+rVV10 against measurements at room temperature, with marks that were set beforehand: undoped wurtzites' stiffness, 5% on 15 values (mark 10%); undoped wurtzites' piezoelectric constants, 17% on 6 values (mark 20%); undoped wurtzites' static permittivity, 8% on 5 values (mark 15%); d33 in wurtzite alloys other than AlScN, 57% on 4 values (mark 30%), which misses; their gain in d33, 37% on 6 changes with doping (mark 50%); wurtzites' optical permittivity, 12% on 11 values (mark 10%) and 37% on 5 changes with doping (mark 50%), which misses.", "For GaN alone, the sizes were off by these amounts: static permittivity +0 to +1% (2 values); stiffness −2 to +5% (5 values); optical permittivity +1% (1 value).", "Most alloys' measured values are films' or resonators', and laboratories differ by up to about half, so that error may not all be the method's. Strained films, GaN's piezoelectric constants and hosts other than AlN, GaN and ZnO weren't checked against measurements.", "Against denser k-meshes, in three alloys, the semilocal permittivities, stiffnesses and e33 moved by 0.2% at most, and the shears' e by under 2%.", "In 8 polar cells VASP, along our DFT code's patterns of shifts, differed on average by 12.6% in the ions' part of ε33, 1.2% in e33 and 0.3% in C33.", "In 12 nitride alloys, the standard deviation between two or three quasi-random arrangements was 0 to 8% in e33, 1 to 12% in d33f and 0 to 5% in ε33."], "phases": {"wurtzite": {"static_permittivity_33": {"r²SCAN+rVV10": 10.84, "r²SCAN": 10.92, "PBEsol": 11.57, "LDA": 11.09}, "static_permittivity_11": {"r²SCAN+rVV10": 10.3, "r²SCAN": 10.41, "PBEsol": 10.94, "LDA": 10.49}, "optical_permittivity_33": {"r²SCAN+rVV10": 5.4, "r²SCAN": 5.39, "PBEsol": 5.92, "LDA": 5.71}, "optical_permittivity_11": {"r²SCAN+rVV10": 5.37, "r²SCAN": 5.36, "PBEsol": 5.85, "LDA": 5.66}, "e33_C_per_m2": {"r²SCAN+rVV10": 1.08, "r²SCAN": 1.01, "PBEsol": 1.06, "LDA": 1.12}, "e31_C_per_m2": {"r²SCAN+rVV10": -0.25, "r²SCAN": -0.22, "PBEsol": -0.25, "LDA": -0.28}, "e15_C_per_m2": {"r²SCAN+rVV10": -0.19, "r²SCAN": -0.16, "PBEsol": -0.19, "LDA": -0.22}, "d33f_pm_per_V": {"r²SCAN+rVV10": 3.18, "r²SCAN": 3.01, "PBEsol": 3.31, "LDA": 3.28}, "e31f_C_per_m2": {"r²SCAN+rVV10": -0.54, "r²SCAN": -0.48, "PBEsol": -0.53, "LDA": -0.59}, "thickness_coupling_kt2_percent": {"r²SCAN+rVV10": 3.5, "r²SCAN": 3.1, "PBEsol": 3.3, "LDA": 3.6}, "C33_GPa": {"r²SCAN+rVV10": 340, "r²SCAN": 336, "PBEsol": 320, "LDA": 342}, "C11_GPa": {"r²SCAN+rVV10": 317, "r²SCAN": 313, "PBEsol": 297, "LDA": 318}, "C12_GPa": {"r²SCAN+rVV10": 103, "r²SCAN": 98, "PBEsol": 96, "LDA": 104}, "C13_GPa": {"r²SCAN+rVV10": 91, "r²SCAN": 88, "PBEsol": 86, "LDA": 93}, "C44_GPa": {"r²SCAN+rVV10": 98, "r²SCAN": 98, "PBEsol": 92, "LDA": 96}, "sound_speed_along_c_km_per_s": {"r²SCAN+rVV10": 8.0, "r²SCAN": 7.97, "PBEsol": 7.78, "LDA": 7.95}, "gap_eV": {"r²SCAN+rVV10": 2.14, "r²SCAN": 2.14, "PBEsol": 1.66, "LDA": 1.88, "HSE06": 3.01}, "lattice_constants_A": {"r²SCAN+rVV10": [3.233, 5.106], "r²SCAN": [3.24, 5.117], "PBEsol": [3.239, 5.118], "LDA": [3.209, 5.073]}, "what_explains_them_in_r²SCAN+rVV10": {"c_over_a": 1.579, "mean_u": 0.382, "least_and_most_buckling_of_a_column_A": [0.53, 0.69], "volume_per_cation_site_A3": 23.11, "density_g_per_cm3": 5.495, "by_element": {"Ga": {"coordination": 3.9, "bond_A": 1.959, "bader_charge_e": 1.66, "born_charge_11_33_e": [2.67, 2.78], "shift_against_N_pm_per_MV_per_cm": 0.26, "shift_against_N_pm_per_percent_of_strain": 0.94}, "Mg": {"coordination": 4.0, "bond_A": 2.054, "bader_charge_e": 1.7, "born_charge_11_33_e": [1.85, 2.01], "shift_against_N_pm_per_MV_per_cm": 0.25, "shift_against_N_pm_per_percent_of_strain": 1.23}, "Si": {"coordination": 3.9, "bond_A": 1.797, "bader_charge_e": 3.12, "born_charge_11_33_e": [3.18, 3.17], "shift_against_N_pm_per_MV_per_cm": 0.14, "shift_against_N_pm_per_percent_of_strain": 0.68}, "N": {"coordination": 3.8, "bond_A": 1.943, "bader_charge_e": -1.78, "born_charge_11_33_e": [-2.64, -2.75]}}, "mean_stress_in_the_plane_GPa": 8.0, "effective_polar_frequency_11_33_per_cm": [521, 515], "ions'_part_of_the_permittivity_33": {"linear": 5.44, "between fields of ±1 MV/cm": 5.44}, "with_the_ions_clamped": {"e33_C_per_m2": -0.72, "C33_GPa": 430}, "ions'_part_of_e33_C_per_m2": {"linear": 1.8, "between strains of ±0.5%": 1.8}}}}, "changes": {"from": "GaN with Mg on 8.33% of the cation sites and Si on 8.33% of the cation sites, as a (0001) film at 0% biaxial strain", "the wurtzite phase's static permittivity along c": {"r²SCAN+rVV10": 0.25, "r²SCAN": 0.23, "PBEsol": 0.3, "LDA": 0.28, "methods_agree_on_the_sign": "yes"}, "the wurtzite phase's e33, in C/m²": {"r²SCAN+rVV10": 0.27, "r²SCAN": 0.27, "PBEsol": 0.28, "LDA": 0.27, "methods_agree_on_the_sign": "yes"}, "the wurtzite phase's d33 with its plane clamped, in pm/V": {"r²SCAN+rVV10": 1.05, "r²SCAN": 1.04, "PBEsol": 1.13, "LDA": 1.06, "methods_agree_on_the_sign": "yes"}, "the wurtzite phase's thickness coupling kt², in %": {"r²SCAN+rVV10": 1.7, "r²SCAN": 1.6, "PBEsol": 1.6, "LDA": 1.7, "methods_agree_on_the_sign": "yes"}, "the wurtzite phase's C33, in GPa": {"r²SCAN+rVV10": -41, "r²SCAN": -40, "PBEsol": -39, "LDA": -42, "methods_agree_on_the_sign": "yes"}}, "r²SCAN+rVV10_structure_of_the_wurtzite_phase": {"cell_A": [[9.699, 0.0, 0.0], [0.0, 11.199, 0.0], [0.0, 0.0, 10.212]], "fractional_positions": {"Ga": "0.9991 0.9981 0.9993; 0.1677 0.2494 0.9973; 0.0009 0.1684 0.2501; 0.1656 0.4155 0.2511; 0.0016 0.9991 0.5015; 0.1700 0.2494 0.5024; 0.9990 0.1676 0.7507; 0.1686 0.4170 0.7452; 0.0000 0.4986 0.9970; 0.1716 0.7483 0.9989; 0.9981 0.6633 0.2514; 0.1682 0.9164 0.2525; 0.0014 0.5017 0.5016; 0.1606 0.7515 0.5023; 0.0005 0.6682 0.7510; 0.1667 0.9168 0.7516; 0.3347 0.9975 0.9979; 0.5010 0.2534 0.9981; 0.3337 0.1676 0.2508; 0.4976 0.4177 0.2515; 0.4956 0.2485 0.5043; 0.3354 0.1625 0.7508; 0.3338 0.5026 0.9984; 0.4973 0.7461 0.9966; 0.5038 0.9213 0.2527; 0.5048 0.7510 0.4990; 0.4986 0.9144 0.7519; 0.8313 0.2536 0.9979; 0.6641 0.1688 0.2515; 0.6652 0.9993 0.5034; 0.8330 0.2479 0.4999; 0.6652 0.1681 0.7513; 0.8328 0.4183 0.7478; 0.6666 0.5006 0.9962; 0.8321 0.7501 0.9982; 0.8289 0.9200 0.2531; 0.6658 0.5014 0.4997; 0.8347 0.7521 0.5008; 0.6682 0.6675 0.7474; 0.8351 0.9166 0.7517", "Mg": "0.3331 0.9992 0.5004; 0.4986 0.4177 0.7459; 0.3332 0.6671 0.7440; 0.6669 0.0008 0.9951", "Si": "0.3355 0.6594 0.2538; 0.3306 0.4985 0.4999; 0.8346 0.4182 0.2527; 0.6681 0.6627 0.2536", "N": "0.9985 0.9993 0.1916; 0.1664 0.2525 0.1895; 0.0010 0.1689 0.4398; 0.1769 0.4244 0.4413; 0.9999 0.0027 0.6918; 0.1662 0.2495 0.6922; 0.9984 0.1678 0.9435; 0.1679 0.4176 0.9400; 0.9869 0.4926 0.1956; 0.1830 0.7381 0.1984; 0.9976 0.6646 0.4388; 0.1592 0.9110 0.4377; 0.0001 0.4999 0.6899; 0.1580 0.7537 0.6885; 0.0012 0.6652 0.9470; 0.1656 0.9148 0.9458; 0.3346 0.9984 0.1917; 0.4998 0.2547 0.1920; 0.3323 0.1746 0.4372; 0.4869 0.4262 0.4432; 0.3323 0.9975 0.6997; 0.4991 0.2431 0.6900; 0.3342 0.1669 0.9439; 0.4993 0.4211 0.9509; 0.3307 0.5102 0.1959; 0.5017 0.7260 0.2020; 0.3333 0.6516 0.4302; 0.5070 0.9108 0.4378; 0.3247 0.4977 0.6662; 0.5093 0.7512 0.6841; 0.3331 0.6645 0.9447; 0.4939 0.9085 0.9435; 0.6676 0.0035 0.1958; 0.8314 0.2683 0.1954; 0.6653 0.1694 0.4416; 0.8340 0.4170 0.4261; 0.6682 0.0002 0.6945; 0.8339 0.2525 0.6888; 0.6675 0.1770 0.9405; 0.8338 0.4198 0.9397; 0.6818 0.5058 0.2019; 0.8172 0.7423 0.1958; 0.6697 0.6646 0.4254; 0.8335 0.9173 0.4428; 0.6754 0.5044 0.6842; 0.8346 0.7499 0.6897; 0.6670 0.6657 0.9412; 0.8414 0.9109 0.9403"}}, "run_times": ["one phase's search with PET-MAD, and its r²SCAN+rVV10 relaxations in our DFT code, 2 runs (96 atoms): 76 to 156 s each on 8 vCPUs (AMD EPYC).", "one phase's r²SCAN+rVV10 relaxations in our DFT code as a clamped film, with starts and steps from PET-MAD (96 atoms): 167 s on 8 vCPUs (Intel Xeon).", "r²SCAN+rVV10 relaxations and responses to fields and strains, for 1 phase, in our DFT code (96 atoms): 4,440 s on 16 vCPUs (AMD EPYC).", "the phases relaxed again in r²SCAN, in our DFT code, with steps from PET-MAD (96 atoms): 170 s on 8 vCPUs (Intel Xeon).", "r²SCAN relaxations and responses to fields and strains, for 1 phase, in our DFT code (96 atoms): 75 s on one H100.", "the phases relaxed again in PBEsol, in our DFT code, with steps from PET-MAD (96 atoms): 63 s on 8 vCPUs (Intel Xeon).", "PBEsol relaxations and responses to fields and strains, for 1 phase, in our DFT code (96 atoms): 3,019 s on 16 vCPUs (Intel Xeon).", "the phases relaxed again in LDA, in our DFT code, with steps from PET-MAD (96 atoms): 93 s on 8 vCPUs (Intel Xeon).", "LDA relaxations and responses to fields and strains, for 1 phase, in our DFT code (96 atoms): 3,721 s on 16 vCPUs (AMD EPYC).", "HSE06 single points in our DFT code, with a search for lower electronic states (96 atoms): 13 s on one H100."]}